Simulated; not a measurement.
{"formula": "Cs2Co3S4", "space_group": "P6_3/mmc", "property": "relaxed structure and formation energy", "method": {"name": "r²SCAN", "program": "dft", "known_error": "On compounds other than oxides and halides in our tests, it missed measured formation enthalpies by 0.06 eV per atom and volumes by 1.6% on average. Its competing phases and elements may have used any of our builds. Put on one zero, their energies agreed within 0.13 meV per atom in nine of ten, but about one magnetic run in fifty ended in another state."}, "notes": ["A learned potential took the relaxation's first steps, and DFT finished it. No distortion of lower symmetry was looked for, except any that an order of spins or orbitals brings, so the crystal may be unstable against one.", "The hull is built from a list of measured and predicted phases of these elements, in the same method. Most of those were relaxed by a learned potential and then loosely by DFT, which in a few left the potential's cell as it was.", "In our tests the cohesive energies of 22 transition metals missed by 0.4 eV per atom on average, and a compound carries its elements' errors in proportion.", "A label such as S1 counts that element's sites, in the structure's order.", "The formation energy is relative to bcc Cs, ferromagnetic fcc Co (lower in r²SCAN than its usual form) and orthorhombic S₈.", "r²SCAN can choose the wrong magnetic order, or give one to a crystal that really has none."], "caution": "Some of these results are doubtful; see the notes after them.", "structure": {"cell": {"a": 5.736, "c": 15.646}, "sites": [["Cs", "4f", "1/3", "2/3", 0.0875], ["Co", "6h", 0.8336, 0.6672, 0.25], ["S", "4e", 0, 0, 0.1572], ["S", "4f", "1/3", "2/3", 0.6572]], "relaxed_in": "r²SCAN", "before_relaxation": {"source": "a guess, made by putting other elements into another crystal's structure, and relaxing or resizing it with learned potentials", "space_group": "P6_3/mmc", "cell": {"a": 5.757, "c": 15.509}, "sites": [["Cs", "4f", "1/3", "2/3", 0.0831], ["Co", "6h", 0.8347, 0.6694, 0.25], ["S", "4e", 0, 0, 0.1544], ["S", "4f", "1/3", "2/3", 0.6553]]}}, "values": {"formation_energy_eV_per_atom": -0.829, "energy_above_hull_meV_per_atom": 26, "cohesive_energy_eV_per_atom": 3.87, "band_gap_eV": 1.4, "gap_is_direct": false, "least_direct_gap_eV": 1.45, "density_g_per_cm3": 4.25, "volume_Å3_per_atom": 24.77, "magnetic_order": "antiferromagnetic", "kind_of_order_is_decided_in_this_method": false, "net_moment_μB_per_formula_unit": 0.0, "dimensions_of_bonding": 3, "is_polar": false, "nearest_neighbours_Å": {"Co–S": 2.2, "Cs–S": 3.49}, "neighbours": {"Cs": "7 S (6 at 3.49 and 1 at 3.83 Å) and 6 Co at 3.83 Å", "Co": "4 S at 2.20 Å [CoS₄ square, angles 82 to 98°]", "S1": "3 Co at 2.20 Å and 3 Cs at 3.49 Å", "S2": "3 Co at 2.20 Å and 4 Cs (3 at 3.49 and 1 at 3.83 Å)"}, "shortest_distances_of_other_pairs_Å": {"Co–Co": 2.86}, "lowest_mixture_of_other_formulas": [{"formula": "Cs2CoS2", "space_group": "Ibam", "share_of_atoms": 0.556, "formation_energy_eV_per_atom": -1.049, "structure_is_from": "the Materials Project"}, {"formula": "CoS", "space_group": "F-43m", "share_of_atoms": 0.444, "formation_energy_eV_per_atom": -0.51, "structure_is_from": "our own calculations"}], "energy_above_that_mixture_meV_per_atom": -19}, "measured": ["Measured on Cs2Co3S4 (Ibam): volume 24.73 Å³/atom (diffraction)."], "notes_on_the_results": {"notes": ["Through its 4 S, Co shares edges with 4 Co. That count leaves out Cs.", "The crystal lies 26 meV per atom above another structure of this formula, a measured one (COD 1539884) in space group Ibam. That structure has a formation energy of −0.855 eV per atom and 24.6 Å³ per atom, and is listed with 18 atoms in its primitive cell. On its own mesh of k-points, that structure's gap is 0.7 eV in r²SCAN (a full calculation may find another magnetic order, and a gap that differs by about 1 eV).", "The relaxed crystal is itself among the listed phases, one built by analogy with a form of Cs₂Ni₃S₄.", "The magnetic order is undecided, since the lowest states are too close to rank with confidence.", "The gap depends on the order: in r²SCAN and on the same k-points, another state, with a net moment of 3.0 μB per formula unit, has a gap that is 0.06 eV narrower.", "The band gap is indirect, from H to a point near k = (0.19, 0.18, 0). The least direct gap lies at a point near k = (0.18, 0.18, 0). Here k is in the reciprocal axes of the conventional cell.", "Without a U, the gap in r²SCAN of a compound with moments on an open d shell can be several times too narrow."]}, "run_times": {"relaxation_and_ground_state": ["The learned potential PET-OMat, first guess at the structure, which DFT may not use (18 atoms): 11 s on 4 vCPUs (AMD EPYC).", "r²SCAN single point, 8 runs (18 atoms, 32 k-points): from 12 s (light settings) to 54 s (spin-polarised, light settings) on 4 vCPUs (Intel Xeon), summing to 4.5 min.", "r²SCAN single point, 6 runs (spin-polarised): from 11 s (36 atoms, 16 k-points, light settings) to 39 s (18 atoms, 147 k-points) on 16 vCPUs, summing to 2.1 min.", "r²SCAN relaxation (18 atoms, 32 k-points, spin-polarised, 5 steps): 16 s on 16 vCPUs (Intel Xeon).", "r²SCAN single point with band energies, 4 runs (18 atoms, 147 k-points, spin-polarised): from 22 s (bands at 28 k-points) to 64 s (bands at 41 k-points) on 16 vCPUs, summing to 3.1 min.", "Together these used 1.8 vCPU-hours."]}}